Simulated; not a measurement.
{"formula": "Y6Sb2As3Te", "space_group": "C2/m", "property": "Mössbauer parameters", "of": {"nucleus": "121Sb"}, "method": {"name": "r²SCAN+rVV10", "program": "dft", "known_error": "In our tests its isomer shifts missed 16 measured ones by 0.5 mm/s on average, and its quadrupole couplings missed 83 measured ones of various elements, three of them Sb's, by 10% in the median."}, "notes": ["The parameters are for atoms at rest. Velocities are for the γ ray of 37.13 keV. The coupling is eQVzz, for the ground level's tabulated quadrupole moment Q of −543 mb (Stone, IAEA, INDC(NDS)-0833, 2021).", "The isomer shift is against InSb, from the density at the nucleus by a straight line that is fitted to the measured shifts of 16 sites. In our tests that line put InSb itself at +0.47 mm/s, and not at zero. How well it ranks similar crystals hasn't been tested.", "Spin–orbit coupling is left out, which can move the gradients at and beside Sb and Te. In our tests it moved some heavy elements' by next to nothing, and Bi's in Bi₂Se₃ by over half.", "Where the asymmetry is near 1, the signs and Vzz's axis say little."], "caution": "Some of these results are doubtful; see the notes after them.", "structure": {"cell": {"a": 18.494, "b": 4.215, "c": 8.496, "beta": 103.83}, "sites": [["Y", "4i", 0.1635, 0, 0.0924], ["Y", "4i", 0.1731, 0, 0.5755], ["Y", "4i", 0.4961, 0, 0.7668], ["Sb", "4i", 0.3342, 0, 0.1683], ["As", "2a", 0, 0, 0], ["As", "4i", 0.3347, 0, 0.6663], ["Te", "2c", 0, 0, 0.5]], "relaxed_in": "r²SCAN+rVV10", "starting_structure": "a calculated one from the Alexandria database"}, "values": {"sites": {"Sb": {"isomer_shift_mm_per_s": 1.55, "quadrupole_coupling_mm_per_s": 0.32, "Vzz_1e21_V_per_m2": -0.74, "asymmetry": 0.83, "Vzz_axis": "along b"}}}, "ground_state": {"method": "r²SCAN+rVV10", "program": "dft", "energy_above_hull_meV_per_atom": 9, "magnetic_order": "none"}, "notes_on_the_results": {"notes": ["At Sb, a coarser mesh of k-points changes the quadrupole coupling by 0.02 mm/s.", "By Löwdin's projections, Sb's valence shell holds 1.51 s and 4.01 p electrons, of which the p orbital along the axis of Vzz holds 1.34 electrons, and the two across it 1.34 each on average. These counts move charge from anions to cations, so they compare only between sites with like neighbours, and to about 0.03 electron. In our tests an imbalance of under 0.2 electron followed the gradient poorly. In a few test crystals an s electron was worth about −19 mm/s of shift, and a p electron +1."]}, "run_times": {"this_property": ["r²SCAN+rVV10 single point with electric field gradients, 2 runs (12 atoms): 20 s (288 k-points) and 30 s (600 k-points) on 16 vCPUs (AMD EPYC).", "r²SCAN+rVV10 single point (12 atoms, 288 k-points): 23 s on 16 vCPUs (AMD EPYC).", "Together these used 19 vCPU-minutes."]}}